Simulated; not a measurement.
{"formula": "La2SbS5", "space_group": "Pbam", "property": "electric field gradients and quadrupole couplings", "method": {"name": "r²SCAN", "program": "dft", "known_error": "In our tests on 74 crystals, 83 quadrupole couplings of various elements lay typically 10% from the measured ones, and within 25% four times in five, though small ones can be far off."}, "notes": ["The gradients are for atoms at rest. Vzz is the tensor's principal value of largest size. A coupling is the size of eQVzz/h, for the isotope's tabulated quadrupole moment Q (Stone, IAEA, INDC(NDS)-0833, 2021). A site's number counts its element's sites in the structure's order.", "Spin–orbit coupling is left out, which can move the gradients at and beside Sb. In our tests it moved some heavy elements' by next to nothing, and Bi's in Bi₂Se₃ by over half."], "caution": "Some of these results are doubtful; see the notes after them.", "values": {"sites": {"La": {"Vzz_1e21_V_per_m2": 6.32, "asymmetry": 0.59, "isotope": "139La", "quadrupole_coupling_size_MHz": 31.5, "highest_NQR_line_MHz": 6.5}, "Sb": {"Vzz_1e21_V_per_m2": -0.94, "asymmetry": 0.65, "Vzz_axis": "at 13° to its shortest bond (to S)", "isotope": "121Sb", "quadrupole_coupling_size_MHz": 12.3, "highest_NQR_line_MHz": 3.46}, "S1": {"Vzz_1e21_V_per_m2": -1.99, "asymmetry": 0.2, "isotope": "33S", "quadrupole_coupling_size_MHz": 3.34, "highest_NQR_line_MHz": 1.68}, "S2": {"Vzz_1e21_V_per_m2": 12.2, "asymmetry": 0.54, "isotope": "33S", "quadrupole_coupling_size_MHz": 20.4, "highest_NQR_line_MHz": 10.7}, "S3": {"Vzz_1e21_V_per_m2": 6.52, "asymmetry": 0.01, "isotope": "33S", "quadrupole_coupling_size_MHz": 10.9, "highest_NQR_line_MHz": 5.47}}}, "structure": {"cell": {"a": 7.82, "b": 11.429, "c": 4.12}, "sites": [["La", "4g", 0.0687, 0.3311, 0], ["Sb", "2b", 0, 0, 0.5], ["S", "2d", 0, 0.5, 0.5], ["S", "4g", 0.1883, 0.0692, 0], ["S", "4h", 0.1502, 0.7947, 0.5]], "relaxed_in": "r²SCAN", "starting_structure": "a calculated one from the Alexandria database"}, "ground_state": {"method": "r²SCAN", "program": "dft", "energy_above_hull_meV_per_atom": 10, "magnetic_order": "none"}, "notes_on_the_results": {"notes": ["At Sb, a coarser mesh of k-points changes the gradient by 5%.", "By Löwdin's projections, Sb's p orbital along the axis of Vzz holds 0.78 electrons, and the two across it 0.78 each on average. These counts move charge from anions to cations, so they compare only between sites with like neighbours, and to about 0.03 electron. In our tests an imbalance of under 0.2 electron followed the gradient poorly.", "At La, S1, S2 and S3, a coarser mesh of k-points may change the gradient by up to a quarter, or by 0.04 × 10²¹ V/m² where it is small."]}, "run_times": {"this_property": ["r²SCAN single point with electric field gradients, 2 runs (16 atoms): 13 s (270 k-points) and 19 s (520 k-points) on 16 vCPUs (AMD EPYC).", "r²SCAN single point (16 atoms, 270 k-points): 19 s on 16 vCPUs (AMD EPYC).", "Together these used 14 vCPU-minutes."]}}